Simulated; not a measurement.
{"formula": "KZnScCl6", "space_group": "P-31c", "property": "spin–orbit splittings at the band edges", "method": {"name": "r²SCAN with spin–orbit coupling", "program": "dft", "known_error": "In our tests on 11 semiconductors with no atom heavier than tellurium, r²SCAN's split-off energies were typically 5% under the measured ones (in Carrier and Wei, arXiv:cond-mat/0403409), while its gaps are usually too narrow, and its spin splittings have had only one test against measurement (Sakano et al., arXiv:1205.3005)."}, "notes": ["The bands, and so the gap, were made self-consistent with spin–orbit coupling, with no atom moved.", "The crystal has an inversion, which with time reversal keeps every level twofold, so no band's spins are split.", "The remaining notes are on the crystal's structure and ground state.", "The gap of a halide in r²SCAN+rVV10 is typically 25 to 35% too narrow, by our tests."], "values": {"r²SCAN_gap_without_the_coupling_eV": 4.2, "r²SCAN_gap_with_the_coupling_eV": 4.17, "valence_top_at": "Γ", "conduction_bottom_at": "Γ", "valence_spin_splitting_meV": 0, "valence_spin_splitting_coefficient_α_eV_Å": 0, "conduction_spin_splitting_meV": 0, "conduction_spin_splitting_coefficient_α_eV_Å": 0}, "structure": {"cell": {"a": 6.413, "c": 13.47}, "sites": [["K", "2b", 0, 0, 0], ["Zn", "2c", "1/3", "2/3", 0.25], ["Sc", "2d", "2/3", "1/3", 0.25], ["Cl", "12i", 0.0037, 0.3728, 0.1448]], "relaxed_in": "r²SCAN+rVV10", "starting_structure": "a calculated one from the Alexandria database"}, "ground_state": {"method": "r²SCAN+rVV10", "program": "dft", "energy_above_hull_meV_per_atom": 15, "magnetic_order": "none"}, "notes_on_the_results": {"notes": ["Without the coupling, neither edge is a threefold level that lies clear of the other bands, so no split-off energy is given."]}, "run_times": {"this_property": ["r²SCAN single point, 2 runs (18 atoms): 9 s (32 k-points) and 20 s (108 k-points) on 4 vCPUs (Intel Xeon).", "r²SCAN single point with band energies (18 atoms, 32 k-points, bands at 38 k-points): 9 s on 16 vCPUs (Intel Xeon).", "r²SCAN single point with band energies (18 atoms, 32 k-points, bands at 15 k-points): 17 s on 4 vCPUs (Intel Xeon).", "r²SCAN+SOC single point with band energies (18 atoms, 32 k-points, with a search for the band edges over many further k-points): 18 s on 16 vCPUs (Intel Xeon).", "Together these used 10 vCPU-minutes."]}}